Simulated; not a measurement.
{"formula": "Sr2BiGaS5", "space_group": "Cmc2_1", "property": "second-order optical susceptibility", "method": {"name": "r²SCAN perturbation theory to third order, for the electrons at low frequency with the ions held, on the structure from r²SCAN+rVV10", "program": "The DFT code, with our own scripts for the figures over directions", "known_error": "In our tests on 17 crystals with gaps over 1.5 eV in r²SCAN, a main entry was typically 15% from the one measured with infrared light and at worst 3 times it, in NaNO₂, and small entries were far rougher."}, "notes": ["The response has local fields but no excitons, and keeps r²SCAN's own gap, which is about 1.9 eV on its k-mesh, though a mesh can miss the band edges.", "d is half of χ⁽²⁾, in Voigt's notation with x, y and z along a, b and c. Symmetry, and Kleinman's at low frequency, gives the entries that aren't listed, and all change sign in the inverted crystal.", "A powder's d is Kurtz and Perry's root mean square over orientations, which ignores phase matching. The largest d is a size, without its sign.", "If spin–orbit coupling, which this response leaves out, makes the real gap narrower than r²SCAN's is without it, the electrons' response is probably larger.", "Where a cation has a lone pair, as Pb, Bi and Sn can, r²SCAN can greatly overstate the polar distortion, as it did in PbTiO₃ and Sn₂P₂S₆.", "The tests that give the known error had no compound of Bi."], "caution": "The crystal's structure or ground state is in some doubt; see the notes after the results.", "values": {"powder_d_pm_per_V": 4.91, "largest_d_with_pump_and_harmonic_polarised_alike_pm_per_V": 8.55, "light_polarised_for_that_d": "at θ = 50° from z and φ = 90° from x", "d_pm_per_V": {"d32": 6.66, "d33": 3.82, "d31": -2.87}, "refractive_indices_for_light_polarised": {"along a": 2.62, "along b": 2.473, "along c": 2.404}, "miller_ratio_pm_per_V": 0.034}, "structure": {"cell": {"a": 3.958, "b": 17.678, "c": 12.447}, "sites": [["Sr", "4a", 0, 0.1125, 0], ["Sr", "4a", 0, 0.1258, 0.3531], ["Bi", "4a", 0, 0.2044, 0.6498], ["Ga", "4a", 0, 0.4492, 0.2617], ["S", "4a", 0, 0.0275, 0.6642], ["S", "4a", 0, 0.2875, 0.9975], ["S", "4a", 0, 0.3242, 0.3153], ["S", "4a", 0, 0.3506, 0.6747], ["S", "4a", 0, 0.4922, 0.9203]], "relaxed_in": "r²SCAN+rVV10", "starting_structure": "a calculated one from the Alexandria database"}, "ground_state": {"method": "r²SCAN+rVV10", "program": "dft", "energy_above_hull_meV_per_atom": 4, "magnetic_order": "none"}, "notes_on_the_results": {"notes": ["Miller's ratio is the powder's d over the cube of the mean linear susceptibility. The run bounds its own numerical error at 0.02 pm/V in an entry of d.", "The remaining notes are on the crystal's structure and ground state.", "Spin–orbit coupling narrows the gap in r²SCAN+rVV10 little, if at all. In our tests on such compounds of Pb, Bi or Po, that gap was typically 20 to 30% narrower than HSE06's, which may itself be too wide."]}, "run_times": {"this_property": ["r²SCAN DFPT Raman tensors and χ⁽²⁾ with their ground state (18 atoms, 24 k-points, 162-point k-mesh for the density and further k-points of its own for the field's response): 5.0 min on 16 vCPUs (AMD EPYC)."]}}